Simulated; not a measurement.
{"material": "amorphous SiO₂/largely crystalline HfO₂ with an oxide layer of 75% P and 25% Dy", "family": "dipole layers between amorphous silica and largely crystalline hafnia", "design": {"dopant": "Dy", "codopant": "P", "share": 75}, "added_cations_1e14_per_cm2": {"Dy": 1.81, "P": 5.44}, "method": "Learned potentials made this structure. NEP89 quenched the two films, and PET-MAD relaxed them, and then, with every mass set to 25 u, melted the middle of the stack at 5000 K, held it at 3200 K for 4.5 ps, cooled it to 1400 K in 9 ps and then to 100 K, and relaxed it. r²SCAN in our DFT code at 500 eV (PAW, Γ point, dipole correction) then relaxed it for up to 12 steps, towards 0.12 eV/Å. Atoms tagged 0 stayed where the potentials put them, and those tagged 2 moved as one body. The undoped stacks' and crystalline oxides' values were calculated beforehand in our DFT code, with the same PAW files. A threshold shift is the vacuum step of a blank, which is the same stack with a layer of HfO₂, less this stack's. The learned potential is poor for open 4f shells, so it melted Y in place of Dy, and only the DFT relaxation tells the two apart. There Dy is trivalent, with its 4f electrons held in the core, so their levels are left out of the gap. In trials with P alone, no chain of bonds joined the silica to the hafnia in 3 of 16 cells. The shift of such a cell is that of two separate faces with the oxide between them, and not of a bonded gate stack.", "check_against_measurements": "This method missed its check: for six elements, differences between mean shifts were 0.32 V off, where 0.25 was allowed and predicting no change gives 0.44. That supports a large change's direction, and not its size. The other quantities are unchecked. Measured with Dy alone, in other stacks: about −0.25 V from a 1 nm cap, of which an unknown share reached the interface (Van Elshocht et al., Journal of Vacuum Science and Technology B 27, 209, 2009). No measured shift was compared for P.", "limits": "There is no silicon channel, gate metal or fixed charge, and the layer was put at the interface by hand. The potentials have no explicit long-range electrostatics. PET-MAD's energies favour large dipoles more than r²SCAN's do, so it probably exaggerates differences between layers. The slab's free faces can set its gap. The melt's height is fixed by an assumed volume for each oxide, which the added thickness mostly repeats.", "note": "This is one small glass. Its step scatters from glass to glass by 0.6 to 1.2 V, depending on the layer, so only the mean of many is a prediction. A state's shares are as our DFT code divides it among the atoms, and another division would give other shares.", "caution": "Some of these results are doubtful; see the notes after them.", "zero_of_the_shifts": "The blank only adds HfO₂ to HfO₂, which should shift nothing, yet its vacuum step lies 0.26 ± 0.05 V from that of the stack with no layer, for an unknown cause. So the zero of these shifts is unsure by about that much, and those from the blank were mostly more negative than the measured ones.", "threshold_shift_of_all_cells_V": {"mean": -0.463, "standard_error": 0.103, "cells": 126, "mean_from_the_stack_with_no_layer": -0.189}, "r2SCAN": {"vacuum_step_hafnia_less_silica_eV": -1.494, "slab_gap_eV": 4.295, "highest_filled_state_shares": {"Si": 0.02, "O": 0.96, "Hf": 0.0, "P": 0.02, "Dy": 0.0}, "lowest_empty_state_shares": {"Si": 0.0, "O": 0.41, "Hf": 0.59, "P": 0.0, "Dy": 0.0}, "threshold_shift_V": -0.015, "largest_force_left_eV_per_angstrom": 0.093, "dopants": {"Dy": {"effective_coordination_number": 5.33, "oxygen_bond_angstrom": 2.264, "share_of_its_oxygens_on_Si": 0.33, "share_of_its_oxygens_on_Hf": 0.25}, "P": {"effective_coordination_number": 3.91, "oxygen_bond_angstrom": 1.538, "share_of_its_oxygens_on_Si": 0.23, "share_of_its_oxygens_on_Hf": 0.41}}, "Si_O_Si_bridges": 44, "oxygens_on_one_Si": 8, "O_O_bonds": 0}, "structure_from_the_learned_potentials": {"cell_angstrom": [10.5, 10.5, 30.0], "elements": "Si O O O O O O Si O Si O O Si O Si Si O O O O O O O Si O Si Si Si O Si O O Si O Si O O O Si Si O O O O O O Si Si O O O O O O Si Si O O O O O Si Si O O O O Si O Si O Si O Hf Hf O Hf Hf Hf O O Hf Hf O O Hf Hf O Hf O O O O O O O Hf O Hf Hf O O O Hf O O O O O O Hf O O Hf O O O Hf O O O Hf O O O Hf O Hf O O O O O O O Hf Hf O Hf Hf O O O O P P Dy O O O O O O O P O O O O P O O O P O Dy O O P O", "tags": "00010101010100010110011010101001110000010110100111100011001011001011111012222121222122121121212221111221221122111111122222211221112121211221211111111111111111111111111111", "positions_angstrom": [[4.192, 7.309, 6.289], [10.113, 2.678, 6.965], [5.676, 0.878, 5.167], [4.251, 4.406, 12.192], [7.445, 2.252, 6.673], [3.749, 6.76, 12.732], [2.158, 2.069, 6.444], [2.355, 9.429, 11.876], [2.629, 6.923, 6.062], [1.095, 1.77, 12.274], [1.363, 6.406, 8.39], [2.31, 5.748, 10.755], [7.486, 5.762, 8.624], [6.693, 7.176, 8.51], [5.198, 10.013, 5.986], [7.951, 0.34, 9.754], [8.448, 8.192, 6.423], [7.868, 5.484, 10.18], [8.944, 8.268, 15.988], [10.499, 6.681, 6.022], [5.989, 3.708, 5.299], [3.544, 2.752, 10.428], [1.862, 8.334, 10.688], [3.377, 1.341, 7.239], [8.546, 9.432, 13.623], [1.363, 6.176, 6.762], [7.977, 9.161, 12.143], [5.959, 2.256, 6.049], [8.55, 0.69, 17.915], [1.162, 3.162, 7.125], [6.44, 9.789, 7.007], [9.354, 5.09, 12.319], [1.348, 6.844, 10.013], [8.62, 10.322, 11.162], [8.837, 1.728, 7.27], [5.156, 6.067, 5.93], [8.263, 9.516, 8.826], [6.666, 4.734, 7.669], [5.213, 7.354, 9.127], [9.21, 3.749, 13.246], [4.788, 8.552, 5.383], [5.04, 1.98, 12.591], [4.793, 6.188, 10.208], [4.737, 2.256, 7.149], [6.333, 0.507, 10.116], [1.644, 3.34, 8.681], [6.424, 5.077, 6.075], [5.384, 9.916, 10.971], [3.811, 10.111, 11.485], [2.45, 2.494, 12.8], [7.821, 3.029, 13.057], [8.926, 6.031, 7.94], [8.643, 1.626, 8.877], [3.774, 10.405, 6.655], [3.845, 2.812, 12.01], [8.956, 6.201, 11.203], [4.245, 7.67, 7.887], [7.83, 5.786, 5.575], [5.196, 8.715, 9.938], [1.404, 4.589, 6.439], [8.311, 7.604, 11.757], [8.454, 9.56, 15.21], [8.938, 6.659, 6.43], [8.978, 0.225, 6.658], [1.309, 0.123, 12.324], [2.813, 1.052, 8.737], [10.319, 6.644, 10.454], [2.23, 2.241, 9.67], [0.997, 1.946, 10.659], [3.784, 5.755, 11.423], [6.732, 5.011, 15.019], [8.029, 9.513, 7.215], [6.364, 9.4, 12.165], [9.645, 1.519, 24.406], [4.397, 9.352, 23.305], [0.899, 7.913, 24.83], [6.146, 1.517, 24.407], [3.644, 1.543, 17.181], [9.645, 6.768, 24.405], [4.439, 8.32, 21.033], [2.647, 8.236, 23.013], [7.895, 9.355, 23.308], [2.647, 6.765, 24.402], [5.918, 5.99, 19.52], [0.893, 5.473, 24.772], [0.896, 4.102, 23.304], [4.489, 4.644, 19.127], [7.891, 5.475, 24.779], [4.388, 9.35, 18.95], [3.776, 5.598, 17.225], [7.897, 2.667, 24.832], [0.924, 8.897, 21.221], [6.147, 2.988, 23.017], [0.5, 0.088, 17.487], [7.898, 7.916, 24.833], [4.396, 7.914, 24.831], [7.895, 4.105, 23.306], [8.259, 5.122, 17.076], [9.672, 7.673, 20.655], [0.825, 4.895, 19.524], [3.529, 7.106, 15.169], [2.646, 2.985, 23.011], [4.394, 2.664, 24.831], [6.336, 7.467, 20.851], [7.891, 0.226, 24.781], [9.634, 0.266, 22.821], [6.997, 10.219, 15.648], [1.746, 7.163, 16.944], [0.899, 2.664, 24.83], [2.642, 0.261, 22.82], [2.491, 7.344, 20.996], [7.856, 3.773, 21.209], [5.743, 0.579, 19.796], [6.224, 2.409, 20.708], [9.434, 0.375, 15.586], [6.512, 3.513, 19.08], [10.165, 2.353, 16.943], [0.897, 9.352, 23.304], [9.645, 8.24, 23.017], [6.142, 0.265, 22.821], [0.893, 0.223, 24.774], [4.396, 4.103, 23.304], [2.643, 5.511, 22.819], [7.865, 8.933, 21.202], [4.331, 3.047, 17.972], [6.146, 6.765, 24.406], [6.14, 5.514, 22.819], [7.947, 4.916, 19.306], [9.862, 6.302, 18.852], [0.75, 3.834, 21.208], [4.397, 0.222, 24.776], [8.082, 6.418, 20.718], [6.147, 8.238, 23.017], [4.631, 3.686, 20.98], [9.634, 5.515, 22.82], [9.715, 2.466, 20.91], [7.668, 10.206, 19.523], [9.646, 2.989, 23.017], [2.646, 1.516, 24.404], [1.075, 10.047, 19.402], [4.396, 5.472, 24.775], [0.725, 6.423, 20.94], [8.045, 1.273, 20.689], [9.634, 9.147, 19.314], [9.764, 0.826, 17.018], [1.057, 3.125, 17.167], [6.054, 3.006, 14.16], [4.725, 9.438, 14.828], [1.432, 6.415, 13.982], [5.004, 1.389, 15.484], [5.077, 10.393, 17.232], [6.364, 8.626, 19.177], [9.221, 4.448, 14.85], [0.722, 4.59, 16.994], [2.689, 7.181, 13.821], [2.975, 0.366, 18.679], [10.392, 2.605, 13.007], [2.521, 8.516, 19.395], [9.567, 3.695, 19.299], [3.245, 6.943, 16.759], [4.088, 8.042, 17.416], [7.522, 2.888, 15.971], [2.819, 5.64, 19.806], [7.871, 4.344, 15.775], [2.041, 2.433, 16.218], [10.147, 6.534, 16.526], [0.464, 1.094, 20.341], [2.431, 8.65, 13.352], [5.444, 10.37, 15.681], [1.601, 3.039, 18.59]]}, "structure_after_r2SCAN": {"cell_angstrom": [10.5, 10.5, 30.0], "elements": "Si O O O O O O Si O Si O O Si O Si Si O O O O O O O Si O Si Si Si O Si O O Si O Si O O O Si Si O O O O O O Si Si O O O O O O Si Si O O O O O Si Si O O O O Si O Si O Si O Hf Hf O Hf Hf Hf O O Hf Hf O O Hf Hf O Hf O O O O O O O Hf O Hf Hf O O O Hf O O O O O O Hf O O Hf O O O Hf O O O Hf O O O Hf O Hf O O O O O O O Hf Hf O Hf Hf O O O O P P Dy O O O O O O O P O O O O P O O O P O Dy O O P O", "tags": "00010101010100010110011010101001110000010110100111100011001011001011111012222121222122121121212221111221221122111111122222211221112121211221211111111111111111111111111111", "positions_angstrom": [[4.192, 7.309, 6.289], [10.113, 2.678, 6.965], [5.676, 0.878, 5.167], [4.276, 4.414, 12.162], [7.445, 2.252, 6.673], [3.808, 6.788, 12.567], [2.158, 2.069, 6.444], [2.506, 9.416, 11.866], [2.629, 6.923, 6.062], [1.327, 1.7, 12.265], [1.363, 6.406, 8.39], [2.296, 5.705, 10.731], [7.486, 5.762, 8.624], [6.693, 7.176, 8.51], [5.198, 10.013, 5.986], [7.99, 0.346, 9.738], [8.448, 8.192, 6.423], [7.919, 5.434, 10.154], [9.553, 8.161, 15.769], [10.499, 6.681, 6.022], [5.989, 3.708, 5.299], [3.653, 2.81, 10.343], [2.002, 8.307, 10.708], [3.377, 1.341, 7.239], [8.892, 9.281, 13.428], [1.363, 6.176, 6.762], [8.111, 9.115, 12.039], [5.959, 2.256, 6.049], [9.389, 0.601, 17.576], [1.162, 3.162, 7.125], [6.44, 9.789, 7.007], [9.623, 5.08, 12.129], [1.4, 6.86, 9.991], [8.719, 10.325, 11.105], [8.837, 1.728, 7.27], [5.156, 6.067, 5.93], [8.263, 9.516, 8.826], [6.666, 4.734, 7.669], [5.213, 7.354, 9.127], [9.533, 3.757, 13.08], [4.788, 8.552, 5.383], [5.366, 2.082, 12.386], [4.79, 6.121, 10.114], [4.737, 2.256, 7.149], [6.375, 0.495, 10.08], [1.644, 3.34, 8.681], [6.424, 5.077, 6.075], [5.484, 9.91, 10.969], [3.928, 10.159, 11.494], [2.751, 2.299, 12.738], [8.155, 3.018, 12.877], [8.926, 6.031, 7.94], [8.643, 1.626, 8.877], [3.774, 10.405, 6.655], [4.06, 2.798, 11.909], [9.037, 6.194, 11.101], [4.245, 7.67, 7.887], [7.83, 5.786, 5.575], [5.211, 8.668, 10.001], [1.404, 4.589, 6.439], [8.305, 7.542, 11.648], [9.028, 9.435, 14.996], [8.938, 6.659, 6.43], [8.978, 0.225, 6.658], [1.419, 0.056, 12.318], [2.813, 1.052, 8.737], [10.354, 6.787, 10.38], [2.309, 2.274, 9.652], [1.139, 1.924, 10.678], [3.797, 5.706, 11.332], [7.16, 5.018, 14.863], [8.029, 9.513, 7.215], [6.514, 9.41, 12.121], [10.457, 1.33, 23.998], [5.209, 9.163, 22.897], [1.71, 7.724, 24.421], [6.958, 1.328, 23.998], [4.222, 1.433, 16.89], [10.457, 6.579, 23.997], [5.24, 8.182, 20.683], [3.459, 8.047, 22.604], [8.707, 9.166, 22.9], [3.458, 6.576, 23.994], [6.699, 5.842, 19.158], [1.705, 5.284, 24.363], [1.708, 3.913, 22.895], [5.294, 4.47, 18.757], [8.703, 5.286, 24.37], [5.149, 9.254, 18.663], [4.468, 5.434, 16.887], [8.709, 2.478, 24.424], [1.679, 8.738, 20.825], [6.958, 2.799, 22.608], [1.328, 0.01, 17.065], [8.709, 7.728, 24.424], [5.207, 7.725, 24.423], [8.706, 3.916, 22.898], [8.825, 5.125, 16.833], [10.467, 7.508, 20.231], [1.612, 4.754, 19.107], [3.988, 7.063, 14.966], [3.458, 2.796, 22.603], [5.206, 2.475, 24.422], [7.132, 7.339, 20.442], [8.703, 0.037, 24.372], [10.446, 0.077, 22.413], [7.641, 10.167, 15.529], [2.417, 6.983, 16.904], [1.71, 2.475, 24.422], [3.453, 0.072, 22.412], [3.292, 7.16, 20.614], [8.666, 3.609, 20.816], [6.53, 0.425, 19.441], [7.018, 2.239, 20.328], [10.123, 0.194, 15.225], [7.279, 3.365, 18.723], [10.905, 2.227, 16.425], [1.708, 9.163, 22.896], [10.457, 8.051, 22.609], [6.953, 0.076, 22.412], [1.705, 0.034, 24.365], [5.208, 3.914, 22.895], [3.454, 5.322, 22.411], [8.676, 8.791, 20.791], [5.096, 2.881, 17.587], [6.958, 6.576, 23.997], [6.952, 5.325, 22.411], [8.718, 4.785, 18.973], [10.605, 6.139, 18.504], [1.565, 3.668, 20.776], [5.208, 0.034, 24.368], [8.862, 6.278, 20.383], [6.959, 8.049, 22.609], [5.412, 3.511, 20.605], [10.446, 5.326, 22.412], [10.5, 2.335, 20.491], [8.476, 10.057, 19.13], [10.458, 2.8, 22.609], [3.458, 1.327, 23.995], [1.841, 9.898, 19.024], [5.208, 5.283, 24.367], [1.527, 6.262, 20.527], [8.837, 1.118, 20.298], [10.417, 8.988, 18.885], [10.55, 0.7, 16.614], [1.779, 3.023, 16.656], [6.428, 3.014, 14.012], [5.454, 9.239, 14.593], [1.687, 6.533, 14.138], [5.592, 1.232, 15.164], [5.651, 10.298, 16.944], [7.136, 8.504, 18.784], [9.638, 4.493, 14.625], [1.408, 4.472, 16.529], [2.965, 7.228, 13.792], [3.705, 0.271, 18.458], [10.721, 2.627, 13.007], [3.311, 8.394, 19.076], [10.356, 3.554, 18.881], [3.899, 6.806, 16.577], [4.825, 7.866, 17.16], [8.004, 2.899, 15.77], [3.632, 5.468, 19.449], [8.326, 4.356, 15.574], [2.784, 2.378, 15.701], [10.832, 6.424, 16.125], [1.222, 0.944, 19.937], [2.685, 8.702, 13.385], [6.082, 10.248, 15.426], [2.361, 2.867, 18.067]]}, "notes_on_the_results": {"known_limit": "Where our DFT code holds a lanthanide's 4f shell in the core, it uses pslibrary's PAW files with an added f projector. That projector was set by agreement with VASP, so a repeat in VASP isn't wholly independent. "}, "run_times": ["melt and quench of 2 cells with the learned potential PET-MAD, 64 runs (170 atoms): 3,767 to 6,128 s each on 4 vCPUs (AMD EPYC).", "r²SCAN relaxation in our DFT code, 128 runs (170 atoms): 126 to 942 s each on 16 vCPUs (AMD EPYC, Intel Xeon).", "HSE06 single point in our DFT code, 4 runs (170 atoms): 458 to 932 s each on 16 vCPUs (AMD EPYC, Intel Xeon)."]}